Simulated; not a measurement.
{"formula": "LiAlGe", "space_group": "F-43m", "property": "band gap", "method": {"name": "HSE06, without phonons or spin–orbit coupling, but for the values that name the coupling", "program": "dft"}, "notes": ["In our tests on 16 gaps under 4 eV, HSE06 with the coupling was 0.2 eV narrower than measured on average, and it can be 1 eV narrower in an ionic crystal."], "caution": "The crystal's structure or ground state is in some doubt; see the notes after the results.", "values": {"band_gap_eV": 0.42, "gap_type": "indirect", "valence_top_at": "Γ", "conduction_bottom_at": "X", "least_direct_gap_eV": 2.15, "least_direct_gap_at": "Γ", "band_gap_with_spin_orbit_eV": 0.35}, "structure": {"cell": {"a": 5.968}, "sites": [["Li", "4a", 0, 0, 0], ["Al", "4b", 0.5, 0.5, 0.5], ["Ge", "4c", 0.25, 0.25, 0.25]], "relaxed_in": "r²SCAN", "starting_structure": "a measured one from the Crystallography Open Database"}, "ground_state": {"method": "r²SCAN", "program": "dft", "energy_above_hull_meV_per_atom": 0, "band_gap_eV": 0.3, "magnetic_order": "none"}, "notes_on_the_results": {"notes": ["The gap with spin–orbit coupling is HSE06's, less the 0.07 eV that the coupling takes from the gap in r²SCAN on this structure.", "The remaining notes are on the crystal's structure and ground state.", "Learned potentials relaxed some other structures of this formula and put them higher, and DFT didn't calculate them, so one may still be lower."], "on_the_method": {"known_error": "In our tests on 27 semiconductors to which it gave under 1 eV, HSE06 missed the measured gap by 0.2 eV on average."}}, "run_times": {"this_property": ["HSE06 single point with band energies (3 atoms, 7×7×7 k-mesh, bands at 2 k-points): 10 s on 16 vCPUs (AMD EPYC).", "r²SCAN+SOC single point with band energies (3 atoms, 7×7×7 k-mesh, with a search for the band edges over many further k-points): 8 s on 4 vCPUs (AMD EPYC).", "Together these used 3.2 vCPU-minutes.", "Of these, the runs added for a study of the band edges with spin–orbit coupling (methods run: r²SCAN+SOC) used 32 vCPU-seconds.", "A calculation may also rest on runs that weren't added for it."]}}